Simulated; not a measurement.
{"formula": "K2YPuSe4", "space_group": "P2/m", "property": "relaxed structure and formation energy", "method": {"name": "r²SCAN+rVV10", "program": "dft", "known_error": "On compounds of Pa to Cm in our tests, with or without rVV10, it missed over 50 measured formation enthalpies by 0.07 to 0.08 eV per atom and 147 volumes by 2.2% on average."}, "notes": ["A learned potential took the relaxation's first steps, and DFT finished it. No distortion of lower symmetry was looked for, except any that an order of spins or orbitals brings, so the crystal may be unstable against one.", "In our tests the cohesive energies of 22 transition metals missed by 0.4 eV per atom on average, and a compound carries its elements' errors in proportion.", "In our tests the cohesive energies of Th to Cm missed by up to 1 eV per atom.", "The density takes Pu's mass number as 244.", "A label such as K1 counts that element's sites, in the structure's order.", "The formation energy is relative to bcc K, hcp Y (ferromagnetic in r²SCAN+rVV10, unlike the real metal; the moments lower that metal by about 40 meV per Y atom), distorted δ-Pu (not its usual form, antiferromagnetic in r²SCAN+rVV10, unlike the real metal) and trigonal Se.", "A partly filled 5f shell has several states in r²SCAN, and a calculation can end in one that is up to 0.1 eV per atom above the lowest, with another gap and another ranking of the magnetic orders.", "The moments on plutonium are the spins alone, without the orbital moment, which opposes the spin and is usually as large or larger. The real moments on plutonium, and their order, may be quite different, or they may vanish. With five 5f electrons plutonium's real moment is about 1 μB at most, and with six it is zero, so a larger spin here doesn't mean a larger real moment.", "Plutonium has no stable isotope, so this crystal is radioactive.", "r²SCAN+rVV10 can choose the wrong magnetic order, or give one to a crystal that really has none."], "caution": "Some of these results are doubtful; see the notes after them.", "values": {"formation_energy_eV_per_atom": -1.947, "cohesive_energy_eV_per_atom": 4.53, "band_gap_eV": 0.74, "gap_is_direct": false, "least_direct_gap_eV": 0.85, "density_g_per_cm3": 5.15, "volume_Å3_per_atom": 29.3, "magnetic_order": "ferromagnetic", "kind_of_order_is_decided_in_this_method": false, "net_moment_μB_per_formula_unit": 5.0, "dimensions_of_bonding": 3, "is_polar": false, "nearest_neighbours_Å": {"Y–Se": 2.88, "Pu–Se": 2.93, "K–Se": 3.26}, "neighbours": {"K1": "6 Se (2 at 3.26 and 4 at 3.27 Å) [KSe₆ octahedron, angles 80 to 100°]", "K2": "6 Se (4 at 3.30 and 2 at 3.32 Å) [KSe₆ octahedron, angles 80 to 100°]", "Y": "6 Se (2 at 2.88 and 4 at 2.89 Å) [YSe₆ octahedron, angles 86 to 94°]", "Pu": "6 Se (4 at 2.93 and 2 at 2.94 Å) [PuSe₆ octahedron, angles 85 to 95°]", "Se1": "2 Y at 2.89 Å, 1 Pu at 2.94 Å and 3 K (1 at 3.26 and 2 at 3.30 Å)", "Se2": "1 Y at 2.88 Å, 2 Pu at 2.93 Å and 3 K (2 at 3.27 and 1 at 3.32 Å)"}}, "structure": {"cell": {"a": 7.37, "b": 4.224, "c": 7.914, "beta": 107.96}, "sites": [["K", "1a", 0, 0, 0], ["K", "1e", 0.5, 0.5, 0], ["Y", "1f", 0, 0.5, 0.5], ["Pu", "1g", 0.5, 0, 0.5], ["Se", "2m", 0.2312, 0, 0.7086], ["Se", "2n", 0.2581, 0.5, 0.2906]], "relaxed_in": "r²SCAN+rVV10", "before_relaxation": {"source": "a calculated one from the Alexandria database", "space_group": "P2/m", "cell": {"a": 7.38, "b": 4.255, "c": 8.041, "beta": 107.82}, "sites": [["K", "1a", 0, 0, 0], ["K", "1e", 0.5, 0.5, 0], ["Y", "1f", 0, 0.5, 0.5], ["Pu", "1g", 0.5, 0, 0.5], ["Se", "2m", 0.2315, 0, 0.7061], ["Se", "2n", 0.2628, 0.5, 0.2953]]}}, "notes_on_the_results": {"notes": ["Through its 6 Se, Y shares edges with 2 Y and 4 Pu. Through its 6 Se, Pu shares edges with 4 Y and 2 Pu. That count leaves out K.", "No energy above the hull was calculated in this method.", "The magnetic order is undecided, since the lowest states are too close to rank with confidence.", "The band gap is indirect, from Γ to the zone-boundary point k = (0, 0.5, 0). Both edges of the gap belong to the majority spin. The least direct gap within one spin lies at the zone-boundary point k = (0, 0.5, 0). r²SCAN puts the filled 5f levels of plutonium too high and the empty ones too low, so the real gap may be much wider than r²SCAN's. Here k is in the reciprocal axes of the conventional cell.", "The gap can differ in other magnetic orders that lie close in energy.", "The f electrons can settle in several states here, and a plain start needn't reach the lowest. So after a first relaxation and search of the magnetic orders, the DFT code searched for it, on coarse settings and with no symmetry imposed. The r²SCAN+rVV10 structure and order were then found again, starting from that search's orbitals. A lower state may still exist, as in a larger cell. Each search of the orbitals was also tried with a negligible U, of 10⁻⁶ eV, which can change where it ends. The crystal isn't compared with competing phases, since their orbitals weren't searched in that way. The ground state wasn't run with spin–orbit coupling."]}, "run_times": {"relaxation_and_ground_state": ["The learned potential PET-OMat, first guess at the structure, which DFT may not use (8 atoms): 8 s on 4 vCPUs (AMD EPYC).", "r²SCAN+rVV10 single point, 29 runs (spin-polarised): from 49 s (8 atoms, 80 k-points, light settings) to 6.6 min (16 atoms, 100 k-points) on 4 vCPUs (Intel Xeon), summing to 66 min.", "r²SCAN+rVV10 single point, 11 runs (spin-polarised): from 23 s (16 atoms, 40 k-points, light settings) to 76 s (8 atoms, 256 k-points) on 16 vCPUs, summing to 9.4 min.", "r²SCAN+rVV10 relaxation (8 atoms, 80 k-points, spin-polarised, 6 steps): 2.7 min on 16 vCPUs (Intel Xeon).", "r²SCAN+rVV10 relaxation (8 atoms, 80 k-points, spin-polarised, 4 steps): 4.2 min on 4 vCPUs (Intel Xeon).", "r²SCAN+rVV10 search for the lowest filling of the orbitals, 6 runs (spin-polarised, light settings): from 69 s to 4.4 min (both of those: 16 atoms, 6 k-points) on 4 vCPUs (Intel Xeon), summing to 16 min.", "r²SCAN+rVV10 single point with band energies, 2 runs (8 atoms, 200 k-points, spin-polarised): 2.7 min (bands at 16 k-points) and 4.6 min (bands at 169 k-points) on 4 vCPUs (Intel Xeon).", "Together these used 9.5 vCPU-hours."]}}